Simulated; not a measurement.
{"material": "amorphous Al₄₃Ge₂₉P₁₉Si₉ oxide", "family": "silicate glasses and oxynitrides", "design": {"base": "Al", "second": "Si", "second_percent": 9, "third": "Ge", "third_percent": 29, "fourth": "P", "fourth_percent": 19, "nitrogen": 0}, "nominal_atomic_percent": {"Al": 14.93, "Ge": 10.07, "O": 65.28, "P": 6.6, "Si": 3.12}, "method": "The learned potential PET-MAD-S 1.6 cooled 6 melts of about 101 atoms (starting temperature 3400 to 4300 K) at 74 to 94 K/ps, with its pressure corrected to DFT's, to 45% of their starting temperature, and then to 300 K in a few ps. r²SCAN+rVV10 then relaxed each glass's atoms and volume at 0 K. Springs kept the hot anions from pairing. So fast a quench leaves more disorder than a real glass has, and the composition may really crystallise or unmix. VASP then calculated the cells in r²SCAN+rVV10 at one k-point, without spin. A cell counts as relaxed if no force is over 0.15 eV/Å. A learned potential proposes how the ions follow a strain or a field, and directions in which it slides are pinned. That can leave one cell's modulus a fifth too high. The moduli are Voigt's averages, an upper bound. Neighbours are counted within 1.32 times the cation's usual distance to its three nearest anions, and their means are over the cations. The mean bond length averages each kind of bond's median. The formation energy is from the elements' crystals and molecules, whose runs had their own cutoff and k-meshes, with no correction. The electrons' responses are plain r²SCAN's. The spectrum is of independent electrons on a finer mesh, with the empty bands raised by HSE06's shift. Tauc's line is fitted where α is 30,000 to 200,000 per cm, and no gap is given where it ends well below the cells' lowest transitions. The index is at 633 nm, from ε∞ in a finite field, with that spectrum's dispersion.", "check_against_measurements": {"summary": "Against measurements on dense films and bulk glasses of oxides and oxynitrides, this method's mean error, and its root-mean-square error in a change, were: density 1% low and 5% (45 cases); Young's modulus 18% low and 21% (29 cases); index 1% high and 3% (34 cases); dielectric constant κ 3% low and 37% (76 cases); Tauc gap 13% low and 23% (31 cases, and 1 with no value). Over amorphous materials of all sorts, they were 1% high and 2% for 50 bond lengths, and 1% high and 13% for 53 coordination numbers. No formation energy or thermal conductivity was compared.", "properties": {"density": {"bar": "met", "least_change_taken_as_resolved": "12%"}, "Young's modulus": {"bar": "missed, with an error in a change of 21% (23% among films), against a bar of 11% and 64% for predicting no change", "least_change_taken_as_resolved": "26%"}, "refractive index": {"bar": "missed, with an error in a change of 4.1% among films, against a bar of 3.5% and 19% for predicting no change", "least_change_taken_as_resolved": "7%"}, "dielectric constant κ": {"bar": "missed, with an error in a change of 37% (45% among films), against a bar of 15% and 90% for predicting no change", "least_change_taken_as_resolved": "45%"}, "Tauc gap": {"bar": "missed, with an error in a change of 23%, against a bar of 9% and 39% for predicting no change", "least_change_taken_as_resolved": "26%"}, "mean bond length": {"bar": "missed, with an error in a change of 2.7% among films, against a bar of 2% and 22% for predicting no change", "least_change_taken_as_resolved": "4%"}, "mean coordination number": {"bar": "missed, with an error in a change of 13% (15% among films), against a bar of 10% and 69% for predicting no change", "least_change_taken_as_resolved": "17%"}}}, "density_g_per_cm3": {"mean": 3.069, "standard_error": 0.053, "cells": 6}, "youngs_modulus_gpa": {"mean": 74.489, "standard_error": 8.912, "cells": 5}, "refractive_index": {"mean": 1.594, "standard_error": 0.014, "cells": 4}, "static_dielectric_constant": {"mean": 6.343, "standard_error": 0.227, "cells": 4}, "tauc_gap_ev": {"mean": 4.99, "standard_error": 0.198, "cells": 4}, "mean_coordination": {"mean": 4.181, "standard_error": 0.041, "cells": 6}, "mean_bond_length_angstrom": {"mean": 1.716, "standard_error": 0.005, "cells": 6}, "formation_energy_ev_per_atom": {"mean": -2.55, "standard_error": 0.003, "cells": 6}, "reuss_lower_bound_on_youngs_modulus_gpa": 54.503, "neighbours": {"Al": {"O": {"number": 4.333, "median_distance_angstrom": 1.782}}, "Ge": {"O": {"number": 4.131, "median_distance_angstrom": 1.76}}, "O": {"Al": {"number": 0.987, "median_distance_angstrom": 1.782}, "Ge": {"number": 0.638, "median_distance_angstrom": 1.76}, "P": {"number": 0.405, "median_distance_angstrom": 1.527}, "Si": {"number": 0.192, "median_distance_angstrom": 1.629}}, "P": {"O": {"number": 4.0, "median_distance_angstrom": 1.527}}, "Si": {"O": {"number": 4.0, "median_distance_angstrom": 1.629}}}, "spectrum": {"note": "Near and below the gap it includes the defect states that so fast a quench leaves.", "photon_energy_ev": [4.0, 4.5, 5.0, 5.5, 6.0, 6.5, 7.0, 7.5, 8.0], "epsilon_2": [0.0, 0.001, 0.015, 0.052, 0.134, 0.304, 0.451, 0.614, 0.798]}, "notes_on_the_results": {"remarks": ["Cell 6 gave no elastic constants. They came out unstable, which this method's noise can cause.", "HSE06's highest filled and lowest empty levels at Γ, which may be a defect's, lie 5.22, 4.39, 4.48, 4.69 eV apart in the cells. It puts the six levels on each side of the gap 1.31 eV further apart, on average, than r²SCAN does.", "Tauc's line is fitted to the cells' mean r²SCAN spectrum of independent electrons, raised by that much, where α is 30,000 to 200,000 cm⁻¹. α first reaches 10,000 cm⁻¹ at 5.55 eV and 100,000 cm⁻¹ at 7.20 eV.", "The cells' own indices are 1.634, 1.576, 1.586, 1.577, and those cells' mean density is 3.070 g/cm³."]}, "run_times": ["melt and quench on the learned potential PET-MAD-S 1.6 (with VASP's single points, to correct its pressure), 6 runs (98 to 103 atoms): 7,065 to 11,430 s each on 4 vCPUs (AMD EPYC).", "r²SCAN+rVV10 relaxation in VASP, 6 runs (98 to 103 atoms): 486 to 779 s each on 16 vCPUs (AMD EPYC, Intel Xeon).", "r²SCAN response to a field in VASP, 4 runs (101 to 103 atoms): 1,489 to 2,395 s each on 16 vCPUs (AMD EPYC, Intel Xeon).", "r²SCAN+rVV10 force constants in VASP, 4 runs (101 to 103 atoms): 1,213 to 1,364 s each on 16 vCPUs (AMD EPYC, Intel Xeon).", "r²SCAN+rVV10 elastic constants in VASP, 5 runs (98 to 103 atoms): 1,614 to 2,732 s each on 16 vCPUs (AMD EPYC).", "HSE06 levels in VASP, 4 runs (101 to 103 atoms): 233 to 321 s each on 16 vCPUs (AMD EPYC, Intel Xeon).", "r²SCAN optical spectrum in VASP, 4 runs (101 to 103 atoms): 643 to 957 s each on 16 vCPUs (AMD EPYC, Intel Xeon).", "r²SCAN response to a field in VASP (again, by damped steps, as the Born charges had missed their sum rule), 2 runs (101 to 103 atoms): 2,344 to 3,270 s each on 16 vCPUs (AMD EPYC, Intel Xeon).", "r²SCAN+rVV10 elastic constants in VASP, with no result: 1,780 s on 16 vCPUs (AMD EPYC)."]}